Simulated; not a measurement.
{"formula": "CuGa3", "space_group": "Immm", "property": "electric field gradients and quadrupole couplings", "method": {"name": "r²SCAN", "program": "dft", "known_error": "In our tests on 74 crystals, 83 quadrupole couplings of various elements lay typically 10% from the measured ones, and within 25% four times in five, though small ones can be far off."}, "caution": "Some of these results are doubtful; see the notes after them.", "structure": {"cell": {"a": 4.007, "b": 5.778, "c": 11.506}, "sites": [["Cu", "4i", 0, 0, 0.1659], ["Ga", "4g", 0, 0.2795, 0], ["Ga", "8l", 0, 0.2406, 0.3451]], "relaxed_in": "r²SCAN", "starting_structure": "a calculated one from the Alexandria database"}, "values": {"sites": null}, "ground_state": {"method": "r²SCAN", "program": "dft", "energy_above_hull_meV_per_atom": 41, "magnetic_order": "none"}, "notes_on_the_results": {"notes": ["The gradients are for atoms at rest. Vzz is the tensor's principal value of largest size, in 10²¹ V/m², and η its asymmetry. C_Q is the size of eQVzz/h, for ⁶³Cu, which has spin 3/2 and Q = −220 mb (Stone, IAEA, INDC(NDS)-0833, 2021). A site's number counts its element's sites in the structure's order. None is given as a value, since a gradient at Cu didn't settle.", "The gradient at Cu didn't settle, since its Vzz of about +0.24 changes by 0.06 on a coarser mesh of k-points.", "Vzz at other sites: Ga1 +2.89, Ga2 +5.16.", "At another element's site that isn't called unsure, a coarser mesh of k-points may change the gradient by up to a quarter, or by 0.04 × 10²¹ V/m² where it is small."]}, "run_times": {"this_property": ["r²SCAN single point with electric field gradients, 2 runs (8 atoms): 13 s (1,536 k-points) and 18 s (3,000 k-points) on 16 vCPUs (AMD EPYC)."]}}